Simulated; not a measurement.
{"formula": "IrSeCl", "space_group": "P3m1", "property": "refractive index and optical absorption", "method": {"name": "r²SCAN with spin–orbit coupling, by independent particles, with the shift that would give HSE06's gap without the coupling, and without excitons, local fields or phonons", "program": "dft", "known_error": "In our tests it missed 15 measured gaps of compounds of Tl, Pb or Bi by 0.4 eV on average, mostly too low, and eight refractive indices were 4% too high."}, "notes": ["Each transition is smeared by 0.1 eV, which limits how well an onset is placed.", "Local fields would lower the index and the absorption most for light polarised perpendicular to its layers. In our tests on four layered semiconductors, that index less the one within the layers was 0.2 to 0.6 too high, so a large birefringence may be half the real one, and a small one many times too small or of the wrong sign.", "If this gap lies between the filled and the empty d levels of Ir, excitations within that shell can absorb light far below it.", "The onsets share the error of HSE06's gap. We have no test on such crystals, and in our tests on nine compounds of Pd, Pt or Ir without moments, none an oxide, fluoride or chloride, HSE06 missed the measured gap by 0.3 eV on average, either way.", "The remaining notes are on the crystal's structure and ground state.", "In our tests on compounds of Rh, Ir, Pd, Pt or Au with oxygen or a halogen, the gap in r²SCAN+rVV10 was typically 30 to 50% narrower than HSE06's, which may itself be too wide.", "With spin–orbit coupling a gap in r²SCAN+rVV10 is usually too narrow, so it needn't be nearer the real one than the gap without."], "structure": {"cell": {"a": 3.564, "c": 5.739}, "sites": [["Ir", "1a", 0, 0, 0], ["Se", "1b", "1/3", "2/3", 0.2178], ["Cl", "1c", "2/3", "1/3", 0.7426]], "relaxed_in": "r²SCAN+rVV10", "starting_structure": "a calculated one from the Alexandria database"}, "values": {"refractive_index_at_long_wavelengths": 2.84, "electronic_permittivity": 8.09, "refractive_index_at_589_nm": 3.22, "refractive_index_at_589_nm_by_polarisation": {"across c": 3.41, "along c": 2.82}, "birefringence_at_long_wavelengths": 0.511, "birefringence_at_589_nm": 0.585, "abbe_number": null, "onset_of_direct_absorption_at_1_per_μm_eV": 2.23, "onset_above_band_gap_eV": 0.04, "onset_of_direct_absorption_at_10_per_μm_eV": 2.6, "direct_absorption_at_589_nm_per_μm": 0, "efficiency_of_an_ideal_solar_cell_0.5_μm_thick_by_direct_absorption_percent": 17.1}, "ground_state": {"method": "r²SCAN+rVV10", "program": "dft", "energy_above_hull_meV_per_atom": 28, "magnetic_order": "none"}, "notes_on_the_results": {"notes": ["Every transition is moved up by 0.78 eV, which without the coupling would make the least direct gap 2.64 eV, as in HSE06. The coupling narrows r²SCAN's least direct gap by 0.41 eV, to 1.44 eV, which the shift makes 2.22 eV. It narrows r²SCAN's band gap by 0.38 eV, and the same change turns the 2.56 eV in HSE06 into 2.19 eV.", "The polarisations' onsets lie close together: their spread, from where one reaches 1 per μm to where all do, is 0.06 eV.", "Up to 9 eV, the mean ε₂, smoothed by 0.1 eV, has peaks of 9.1 at 3.7 eV and 11 at 6.9 eV.", "The mean index rises by 0.4152 from 656 to 486 nm, for an Abbe number of 5.4, which doesn't count, since the crystal absorbs at or near those wavelengths.", "Sunlight (AM1.5G) offers 10.9 mA/cm² above the band gap of 2.19 eV, of which a film 500 nm thick on a mirror, with no reflection at its front, absorbs 9.8. With only the radiative loss of a perfect absorber with that gap, a film's efficiency would be 17.1%.", "Without the coupling, by the same functional and shift, absorption would reach 1 per μm at 2.64 eV, which is 0.08 eV above its band gap of 2.56 eV; the index at 589 nm would be 3.14; a film's efficiency would be 9.5%."]}, "run_times": {"this_property": ["r²SCAN single point, 2 runs (3 atoms): 5 s (196 k-points) and 11 s (756 k-points) on 4 vCPUs (Intel Xeon).", "r²SCAN single point with band energies, 3 runs (3 atoms, 196 k-points): from 6 s (bands at 61 k-points) to 12 s (bands at 119 k-points) on 4 vCPUs (Intel Xeon), summing to 28 s.", "HSE06 single point with band energies (3 atoms, 196 k-points, bands at 6 k-points): 17 s on 16 vCPUs (Intel Xeon).", "r²SCAN+SOC single point with band energies (3 atoms, 196 k-points, with a search for the band edges over many further k-points): 19 s on 4 vCPUs (Intel Xeon).", "r²SCAN+SOC single point with independent-particle optics (3 atoms, 288 k-points, 62,208-point k-mesh for the optics, 76 bands): 4.0 min on 16 vCPUs (AMD EPYC).", "r²SCAN single point with independent-particle optics (3 atoms, 288 k-points, 62,208-point k-mesh for the optics, 38 bands): 1.8 min on 16 vCPUs (AMD EPYC).", "r²SCAN single point with independent-particle optics (3 atoms, 288 k-points, 38 bands, k·p interpolation between the k-points): 28 s on 4 vCPUs (Intel Xeon).", "Together these used 1.7 vCPU-hours."]}}